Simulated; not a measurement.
{"formula": "Ca3Mn2O6", "space_group": "I4/mmm", "property": "orbital make-up of the electronic states", "method": {"name": "r²SCAN+U (U = 1.7 eV on Mn), with Löwdin's projections of the states", "program": "our DFT code", "known_error": "In our tests on eleven compounds of Cr to Ni, VASP's U, which acts on other orbitals than our DFT code's, gave the d states 1 to 9 points more of the valence edge, in one made the lowest empty state another band's, and moved the d states' centre up by up to 0.4 eV and the anion's p down by up to 0.6 in the five where those were compared, while another choice of orbitals often changes a share by 10 to 60% of itself."}, "notes": ["Our DFT code projects the states on free atoms' orbitals, made orthogonal by Löwdin's method, and our own script averages over energy, so counts and shares are approximate.", "A shell's centre is the mean energy of the middle 80% of its filled states, over all its element's atoms, and its marks are the means around their 10% and 90% points. Its count includes its share of the bonds, so a formally empty shell has one too.", "What a shell has below the lowest energy that is counted, as in the 2s bands of N, O and F, is left out, so its count can be short.", "Energies are from the valence-band top, and states are counted down to −12 eV. A shell may have gaps between its marks, so its centre is a mean and needn't be a level. Weight in a distant band can pull a mark far out, and the centre too.", "The U lowers the filled states of the shell that it acts on and raises the empty ones, so these figures depend on its size.", "The shares of the highest filled and the lowest empty state are means over any states that are degenerate with them. Those within 0.3 eV can differ, since a flatter band nearby can outweigh that state.", "The rest of the states lies in shells that aren't named, such as most elements' outer s, or in no orbital, as between the atoms. Most metals' empty p shells aren't projected on, so their neighbours' counts and shares take in part of that weight.", "The empty d shell of Ca is projected on for the shares, and not for the counts.", "The d shell of Ca is wide enough to take in part of the neighbours' states, so its weight in the filled states can be too high.", "The remaining notes are on the crystal's structure and ground state.", "In our tests on oxides, the gap in r²SCAN with a U missed measured ones by 0.5 eV on average, and was about as often too wide as too narrow.", "r²SCAN+U can choose the wrong magnetic order, or give one to a crystal that really has none."], "caution": "The crystal's structure or ground state is in some doubt; see the notes after the results.", "structure": {"cell": {"a": 3.733, "c": 19.165}, "sites": [["Ca", "2a", 0, 0, 0], ["Ca", "4e", 0, 0, 0.1854], ["Mn", "4e", 0, 0, 0.4056], ["O", "4e", 0, 0, 0.3014], ["O", "8g", 0, 0.5, 0.0809]], "relaxed_in": "r²SCAN+U (U = 1.7 eV on Mn)", "starting_structure": "a calculated one from the Alexandria database"}, "values": {"filled_shells": {"Mn 3d": {"electrons_per_atom": 5.0, "centre_eV": -3.93, "lower_mark_eV": -6.0, "upper_mark_eV": -1.0}, "O 2p": {"electrons_per_atom": 5.2, "centre_eV": -3.09, "lower_mark_eV": -5.7, "upper_mark_eV": -1.2}}, "shares_within_0.3_eV_of_the_valence_band_top_percent": {"O 2p": 55, "Mn 3d": 36, "Ca 3d": 3, "the rest": 5}, "shares_within_0.3_eV_of_the_conduction_band_bottom_percent": {"Mn 3d": 74, "O 2p": 17, "Ca 3d": 1, "the rest": 8}, "shares_of_the_highest_filled_state_percent": {"O 2p": 55, "Mn 3d": 38, "Ca 3d": 2, "the rest": 5}, "shares_of_the_lowest_empty_state_percent": {"Mn 3d": 78, "O 2p": 12, "Ca 3d": 1, "the rest": 9}}, "ground_state": {"method": "r²SCAN+U", "program": "our DFT code", "energy_above_hull_meV_per_atom": 62, "magnetic_order": "antiferromagnetic"}, "notes_on_the_results": {"notes": ["The remaining notes are on the crystal's structure and ground state.", "Another structure of this formula, one built by analogy in space group R-3c, lies 52 meV per atom below the crystal.", "The electrons with a U may settle in several states, and this is the lowest that a search found in this cell."]}, "run_times": {"this_property": ["Our DFT code, r²SCAN+U single point with density of states, 2 runs (22 atoms, 5×5×5 k-mesh, 11×11×11 k-mesh for the density of states, spin-polarised): 55 to 67 s each on 16 vCPUs (AMD EPYC).", "Of these, the runs added for the analysis of the shells (methods run: r²SCAN+U) used 15 vCPU-minutes.", "Of these, the runs added for the analysis of the band edges (methods run: r²SCAN+U) used 18 vCPU-minutes.", "A calculation may also rest on runs that weren't added for it."]}}